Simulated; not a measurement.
{"formula": "Ca2PbCuF8", "space_group": "P-1", "property": "magnetic ground state among collinear orders", "method": {"name": "r²SCAN", "program": "dft", "known_error": "On insulators without a U in our tests, it told rightly whether a magnet has a net moment or is an antiferromagnet in 124 of 135, missed measured ordered moments by 0.4 μB on average, and gave an order to 9 of 22 that really have none. Its competing phases and elements may have used any of our builds. Put on one zero, their energies agreed within 0.13 meV per atom in nine of ten, but about one magnetic run in fifty ended in another state."}, "notes": ["The moments are spins alone, and a site's is that within a sphere whose radius is about 0.4 of its atom's shortest bond.", "A label such as F2 counts that element's sites, in the structure's order.", "The values with spin–orbit coupling rest on a further run, with no atom moved and the spins started along c. All the others leave it out."], "caution": "Some of these results are doubtful; see the notes after them.", "values": {"magnetic_order": "ferromagnetic", "kind_of_order_is_decided_in_this_method": false, "net_moment_μB_per_formula_unit": 1.0, "magnetisation_T": 0.069, "site_moments_μB": {"Cu": 0.76, "F2": 0.06, "F3": 0.06}, "with_spin_orbit": {"sizes_of_spin_moments_μB": {"Cu": 0.76}, "net_spin_moment_μB_per_formula_unit": 1.0}, "without_it_on_the_same_k_points": {"sizes_of_spin_moments_μB": {"Cu": 0.76}, "net_spin_moment_μB_per_formula_unit": 1.0}, "list_of_orders": [{"order": "spins opposed in none of the Cu–Cu pairs at 3.98 Å, all at 5.53 Å and all at 7.78 Å", "energy_meV_per_magnetic_atom": -0.2}, {"order": "spins opposed in none of the Cu–Cu pairs at 3.98 Å, all at 5.53 Å and none at 7.78 Å", "energy_meV_per_magnetic_atom": -0.1}, {"order": "spins opposed in none of the Cu–Cu pairs at 3.98 Å, none at 5.53 Å and all at 7.78 Å", "energy_meV_per_magnetic_atom": -0.1}, {"order": "parallel spins", "energy_meV_per_magnetic_atom": 0}, {"order": "spins opposed in all of the Cu–Cu pairs at 3.98 Å, none at 5.53 Å and all at 7.78 Å", "energy_meV_per_magnetic_atom": 0.2}]}, "structure": {"cell": {"a": 3.985, "b": 5.534, "c": 7.78, "alpha": 84.56, "beta": 88.69, "gamma": 84.61}, "sites": [["Ca", "2i", 0.4879, 0.4802, 0.2608], ["Pb", "1a", 0, 0, 0], ["Cu", "1b", 0, 0, 0.5], ["F", "2i", 0.0371, 0.3269, 0.7576], ["F", "2i", 0.0647, 0.1835, 0.288], ["F", "2i", 0.3928, 0.764, 0.4801], ["F", "2i", 0.5097, 0.7304, 0.9831]], "relaxed_in": "r²SCAN", "starting_structure": "a calculated one from the Alexandria database"}, "ground_state": {"method": "r²SCAN", "program": "dft", "energy_above_hull_meV_per_atom": 64}, "notes_on_the_results": {"notes": ["By their coarse meshes of k-points, the list's energies can be several meV off.", "The lowest orders that were compared lie within 1 meV per magnetic atom of each other, so in this method the crystal would order only below about 10 K, if at all, unless other pairs of spins couple more strongly.", "The magnetic order is undecided, since the lowest states are too close to rank with confidence. One of them has opposed spins and no net moment, and the values are for another.", "No state is clearly lower than this one, of those found from nine collinear starts. The list's distances and energies, per Cu, are from rougher runs with fewer k-points, on the structure relaxed from parallel spins. With the full k-points, and relaxed only where that promised a gain, the best other state lies 0.2 meV per Cu lower. That is so slight that parallel spins are shown by convention. The gap depends on the order: in r²SCAN and on the same k-points, another state, with opposed spins and no net moment, has a gap that is 0.05 eV wider. The list leaves out further states, from +0.3 up.", "Without a U, the gap in r²SCAN of a compound with moments on an open d shell can be several times too narrow."]}}